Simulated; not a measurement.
{"formula": "MgSc2Nb3N6", "space_group": "C2/m", "property": "orbital make-up of the electronic states", "method": {"name": "r²SCAN, with Löwdin's projections of the states", "program": "our DFT code", "known_error": "In our tests on 61 crystals, our DFT code and VASP agreed within 0.05 eV on a centre and 1 point on a share nine times in ten, but another choice of orbitals often changes a share by 10 to 60% of itself, and typically moves a centre by 0.1 eV, or by 0.3 for an early metal's d and 0.7 for a metal's p."}, "notes": ["Our DFT code projects the states on free atoms' orbitals, made orthogonal by Löwdin's method, and our own script averages over energy, so counts and shares are approximate.", "A shell's centre is the mean energy of the middle 80% of its filled states, over all its element's atoms, and its marks are the means around their 10% and 90% points. Its count includes its share of the bonds, so a formally empty shell has one too.", "What a shell has below the lowest energy that is counted, as in the 2s bands of N, O and F, is left out, so its count can be short.", "Energies are from the Fermi level, and states are counted down to −12 eV. A shell may have gaps between its marks, so its centre is a mean and needn't be a level. Weight in a distant band can pull a mark far out, and the centre too.", "Densities of states are of both spins, and are converged to about 5%, except beside narrow peaks and in dips. Those at the Fermi level are averaged over about 0.1 eV, so beside a steep edge they take in its tail.", "The rest of the states lies in shells that aren't named, such as most elements' outer s, or in no orbital, as between the atoms. Most metals' empty p shells aren't projected on, so their neighbours' counts and shares take in part of that weight.", "The d shell of Sc is wide enough to take in part of the neighbours' states, so its weight in the filled states and at the Fermi level can be too high."], "values": {"filled_shells": {"Sc 3d": {"electrons_per_atom": 1.5, "centre_eV": -4.35, "lower_mark_eV": -6.5, "upper_mark_eV": -1.0}, "Nb 4d": {"electrons_per_atom": 3.3, "centre_eV": -4.22, "lower_mark_eV": -6.8, "upper_mark_eV": -0.6}, "N 2p": {"electrons_per_atom": 4.2, "centre_eV": -4.92, "lower_mark_eV": -6.7, "upper_mark_eV": -2.9}}, "states_at_the_fermi_level_per_eV_per_atom": 0.26, "mean_states_per_eV_per_atom_in_ranges_from_the_fermi_level": {"−1.5 to 0 eV": 0.23, "−0.3 to 0 eV": 0.25, "0 to 0.3 eV": 0.26, "0 to 1.5 eV": 0.34}, "shares_at_the_fermi_level_percent": {"Nb 4d": 69, "N 2p": 18, "Sc 3d": 10, "the rest": 3}, "states_at_the_fermi_level_per_eV_per_atom_of_its_element": {"Sc 3d": 0.15, "Nb 4d": 0.71, "N 2p": 0.095}}, "structure": {"cell": {"a": 13.756, "b": 3.101, "c": 6.273, "beta": 105.4}, "sites": [["Mg", "2a", 0, 0, 0], ["Sc", "4i", 0.3363, 0, 0.6736], ["Nb", "2c", 0, 0, 0.5], ["Nb", "4i", 0.3428, 0, 0.1846], ["N", "4i", 0.1694, 0, 0.0717], ["N", "4i", 0.1694, 0, 0.5816], ["N", "4i", 0.4998, 0, 0.2432]], "relaxed_in": "r²SCAN", "starting_structure": "a calculated one from the Alexandria database"}, "ground_state": {"method": "r²SCAN", "program": "our DFT code", "energy_above_hull_meV_per_atom": 110, "magnetic_order": "none"}, "notes_on_the_results": {"notes": ["Within 1.5 eV of the Fermi level the density of states, per eV and atom and averaged over about 0.1 eV, is highest (0.43) at +1.45 eV. Within 1.5 eV of the Fermi level it is lowest (0.16) at the lower end of that range."]}, "run_times": {"this_property": ["Our DFT code, r²SCAN single point with density of states (12 atoms, 864 k-points, 5,324-point k-mesh for the density of states): 2.1 min on 16 vCPUs (Intel Xeon)."]}}